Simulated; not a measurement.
{"step": "Zr(CH3O)(MeCp)2(CH3)* → Zr(CH3O)(MeCp)2* + CH3*", "abbreviations": {"MeCp": "methylcyclopentadienyl, C6H7"}, "face": "D0₂₃-ZrAl₃(110)", "about": "Part of a network of reactions for the thermal atomic layer deposition of ZrAl3 on itself. The slab was cut from the crystal at rev-vdW-DF2's lattice (a = 4.007, c = 17.296 Å), and is 8.6 Å thick, with its lowest 57% of atoms held and Al outermost. In rev-vdW-DF2 it had the lowest surface energy of 26 endings of 5 low-index faces that aren't polar, each in its smallest cell, at chemical potentials midway between those of the film's equilibria with its two neighbouring solids. In rev-vdW-DF2's tests of this slab with Cl, CO and an adatom, a finer k-mesh than the energies' moved an energy of adsorption by up to 0.03 eV (1.9%), a wider cell (where the site was the same) by 0.01 eV (0.7%), and more held layers by 0.05 eV (3.6%), where the percentages are of those energies' mean size. The film is taken to be this form of the crystal, though it may grow in another, or be amorphous.", "method": "Plane-wave PAW DFT in our DFT code. rev-vdW-DF2 made the structures and vibrations, from starts that learned potentials proposed, and r²SCAN+rVV10, optB88-vdW and RPBE are single points on those structures. optB88-vdW is close kin to rev-vdW-DF2, so their agreement shows little, and RPBE has no dispersion, so it binds large fragments too weakly. A star marks what is adsorbed. Each fragment is alone in its cell on a clean face, where a film that grows is crowded and rough. Energies are electronic, with no zero-point energy unless they say so. The slab is Al110Zr30, with its lowest 80 atoms held, in a cell of 2.45 nm² by 27.5 Å, with a dipole correction. Its k-mesh is 2×2 shifted for structures and 2×2 shifted for energies, which are extrapolated from a Gaussian smearing of 0.2 eV. Each energy had a search for lower electronic states. rev-vdW-DF2's also tested for a magnet, and the other methods have spin only where it found one. Wavenumbers are with the slab held still, so by the reduced mass the stretch of a bond to one of its atoms is too low, by up to about half where that atom is much the lighter. Reactants and products are each at their lowest found, and apart, from runs that aren't among those timed here. For a metal complex that any cycle doses, a whole silane, H2, O2, O3 and N2O, that is only among the forms in which it lands from the gas. Free molecules and solids were relaxed in rev-vdW-DF2 too, in cells and meshes of their own, and each method has one cutoff for them and the slab. Atoms count as bonded within 1.22 times the sum of their covalent radii plus 0.1 Å, and hollows of different stacking aren't told apart.", "search": "The learned potential PET-MAD began 18 scans and 40 guesses with the bonds half made, and refined the lowest, which it also tried at 24 other places. Another learned potential climbed from 32 copies of the lowest tops. DFT tried 3 of the lowest paths, and a lower one may exist. Moves between sites and conformers are taken to be faster than the step. One calculator jumped between all these structures, which is the likely cause of any warning on its trajectory's energy.", "known_errors": ["Against 15 barriers of small molecules on Ru, Rh, Ir and NiAl, derived from measurements (three are those of functionals that match molecular beams, one of them RPBE), the mean absolute error was 0.41 eV (46% of the mean size) in rev-vdW-DF2, 0.50 (55%) in r²SCAN+rVV10, 0.35 (39%) in optB88-vdW and 0.16 (18%) in RPBE. On average rev-vdW-DF2 put the 7 from the gas 0.56 eV (77%) too low, the 5 splittings on the surface 0.29 eV (31%) too low and the 3 recombinations 0.28 eV (22%) too high. In rev-vdW-DF2, 29 differences between them of over 0.2 eV (0.87 on average) were 58% off, and 86% had the right sign. So rev-vdW-DF2 missed our pass mark (0.2 eV and 25%, with differences under 50% off and 85% right in sign). RPBE met it. Trends between faces are barely tested. No measured case had a halogen, a precursor or a large ligand, or was on Mo or a silicide.", "In all 26 whole reactions that were checked against tabulated enthalpies (of metal halides, carbonyls and RuO₄), all four methods put the way from the gaseous precursor to the film too far uphill, by a mean 1.6 to 1.9 eV a molecule (47% to 57% of the mean size). Their spread doesn't show this error, and how it's shared among the steps is unknown.", "A random 162 steps were searched again on PET-MAD alone, about three times as hard and from another seed. In rev-vdW-DF2 its top was over 0.1 eV lower (about 14% of a typical barrier) in 24, and that much higher in 11. Only 10 of the lower ones were converged saddles that lead to the products, and those were at most 0.5 eV lower.", "As a test of the program alone, VASP made r²SCAN+rVV10 single points on the same structures for 1099 steps of smaller fragments without spin. Its barriers differed from our DFT code's by a mean 0.004 eV (0.6% of their mean size), and by at most 0.03."], "outcome": "The top is a saddle that was converged on DFT's forces, with a negative curvature along its mode. DFT relaxations from its two sides gave the structures before and after it. Those could stop at 0.05 eV/Å, so either may be a shelf and no true minimum.", "top_above_the_reactants_eV": {"rev-vdW-DF2": 0.44, "r²SCAN+rVV10": 0.48, "optB88-vdW": 0.47, "RPBE": 0.58, "range": "0.14 eV, 28% of their mean size (0.04 eV without RPBE)"}, "top_above_the_free_molecule_eV": {"rev-vdW-DF2": -0.87, "r²SCAN+rVV10": -0.94, "optB88-vdW": -1.0, "RPBE": 0.8, "range": "1.80 eV, 199% of their mean size (0.13 eV without RPBE)", "signs": "differ, but only by RPBE's"}, "reaction_energy_eV": {"rev-vdW-DF2": -0.73, "r²SCAN+rVV10": -0.66, "optB88-vdW": -0.71, "RPBE": -0.73, "range": "0.07 eV, 10% of their mean size (0.07 eV without RPBE)", "signs": "agree"}, "rates": {"about": "By transition-state theory, at kT/h over the highest in free energy of the top and the two sides, with no tunnelling, diffusion or count of equivalent paths. Where two fragments meet, a constant is per site, and is to be multiplied by both coverages. The adsorbate's atoms vibrate harmonically on a rigid slab, with imaginary modes and those under 50 cm⁻¹ raised to that, which understates the entropy of what is loosely bound.", "°C": [200, 300, 400], "forward": {"rev-vdW-DF2_zero_point_change_to_the_top_eV": -0.04, "rev-vdW-DF2_prefactor_over_the_top_at_300_°C_per_s": "8.6e+12", "log10_rate_constant_per_s": {"rev-vdW-DF2": [8.7, 9.4, 10.0], "r²SCAN+rVV10": [8.2, 9.0, 9.6], "optB88-vdW": [8.3, 9.2, 9.8], "RPBE": [7.1, 8.2, 8.9], "range": [1.6, 1.2, 1.1], "range_without_RPBE": [0.5, 0.4, 0.4]}}, "backward": {"rev-vdW-DF2_zero_point_change_to_the_top_eV": 0.0, "rev-vdW-DF2_prefactor_over_the_top_at_300_°C_per_s": "5.4e+11", "log10_rate_constant_per_s": {"rev-vdW-DF2": [-0.6, 1.5, 3.0], "r²SCAN+rVV10": [-0.4, 1.7, 3.2], "optB88-vdW": [-0.7, 1.4, 3.0], "RPBE": [-2.2, 0.2, 1.9], "range": [1.8, 1.5, 1.3], "range_without_RPBE": [0.3, 0.3, 0.2]}}, "from_the_gas": {"about": "Of an ideal gas that is trapped at every collision, and then either leaves or takes this step, on 15 sites a nm².", "collisions_per_site_and_s_at_10_Pa": [4700.0, 4300.0, 3900.0], "log10_chance_per_collision": {"rev-vdW-DF2": [0.0, -0.2, -0.8], "r²SCAN+rVV10": [0.0, -0.1, -0.4], "optB88-vdW": [0.0, 0.0, -0.2], "RPBE": [-16.1, -14.4, -13.2], "range": [16.1, 14.4, 13.0], "range_without_RPBE": [0.0, 0.2, 0.6]}}}, "in_rev-vdW-DF2": {"apart": {"Zr(CH3O)(MeCp)2(CH3)*": "O to 1 Al", "Zr(CH3O)(MeCp)2*": "Zr to 2 Al; O to 1 Al", "CH3*": "C to 1 Al"}, "along_the_path": {"before": {"eV_against_the_top_on_the_structures_mesh": -0.14, "parting_Zr1–C2_Å": 2.78, "bonded": "Zr to 1 Al; C to 1 Al; O to 1 Al"}, "top": {"eV_against_the_top_on_the_structures_mesh": 0.0, "parting_Zr1–C2_Å": 3.28, "bonded": "Zr to 1 Al; C to 1 Al; O to 1 Al"}, "after": {"eV_against_the_top_on_the_structures_mesh": -0.21, "parting_Zr1–C2_Å": 4.08, "bonded": "Zr to 1 Al; C to 1 Al; O to 1 Al"}}, "at_the_top": {"bonds_to_the_slab_Å": {"Zr1–Al(s)": [3.45], "C2–Al(s)": [2.04], "O36–Al(s)": [1.89]}, "own_bonds_Å": {"Zr1–H4": 2.33, "Zr1–C10": 2.54, "C6–C10": 1.5, "Zr1–C11": 2.49, "C10–C11": 1.43, "Zr1–C13": 2.5, "C11–C13": 1.42, "Zr1–C15": 2.55, "C13–C15": 1.42, "Zr1–C17": 2.55, "C10–C17": 1.42, "C15–C17": 1.42, "Zr1–C23": 2.61, "C19–C23": 1.49, "Zr1–C24": 2.55, "C23–C24": 1.42, "Zr1–C26": 2.51, "C24–C26": 1.43, "Zr1–C28": 2.5, "C26–C28": 1.41, "Zr1–C30": 2.51, "C23–C30": 1.42, "C28–C30": 1.43, "Zr1–O36": 2.18, "C32–O36": 1.44}, "bader_charge_e": -0.72, "bader_charges_e": {"Zr1": 1.87, "C2": -0.61, "C6": 0.04, "C10": -0.12, "C11": -0.15, "C13": -0.16, "C15": -0.17, "C17": -0.16, "C19": 0.02, "C23": -0.08, "C24": -0.18, "C26": -0.16, "C28": -0.14, "C30": -0.18, "C32": 0.46, "O36": -1.35}, "work_function_eV": {"clean": 4.21, "with_it": 3.27}, "largest_move_of_a_slab_atom_Å": 0.24, "wavenumbers_cm-1": "64i 38 45 48 56 63 68 82 93 112 117 135 142 159 176 185 194 214 217 230 253 258 292 305 316 328 332 336 355 422 452 587 589 594 600 628 634 636 721 769 777 786 806 809 834 838 857 876 882 924 932 964 969 985 1000 1003 1012 1017 1025 1034 1044 1058 1076 1125 1143 1220 1221 1225 1233 1299 1345 1346 1356 1368 1373 1376 1387 1398 1401 1410 1423 1430 1435 1438 1440 1448 1478 1484 2667 2892 2925 2942 2957 2974 2983 2986 2994 3013 3030 3050 3077 3086 3097 3120 3136 3152 3155 3167", "structure_Å": "Zr1 0.00 0.00 3.16; C2 -0.01 3.03 1.90; H3 0.86 3.37 2.48; H4 -0.03 1.91 1.82; H5 -0.94 3.39 2.36; C6 -1.73 2.43 5.18; H7 -1.66 3.24 4.44; H8 -0.85 2.50 5.83; H9 -2.61 2.63 5.80; C10 -1.85 1.09 4.52; C11 -1.55 -0.17 5.11; H12 -1.15 -0.33 6.11; C13 -1.93 -1.20 4.21; H14 -1.86 -2.27 4.39; C15 -2.48 -0.58 3.06; H16 -2.90 -1.11 2.20; C17 -2.41 0.83 3.24; H18 -2.75 1.57 2.53; C19 3.28 -1.72 2.98; H20 2.82 -2.71 3.11; H21 3.42 -1.52 1.91; H22 4.29 -1.76 3.43; C23 2.49 -0.64 3.63; C24 2.44 0.72 3.23; H25 2.94 1.13 2.36; C26 1.73 1.46 4.23; H27 1.57 2.53 4.25; C28 1.30 0.55 5.22; H29 0.77 0.81 6.13; C30 1.72 -0.76 4.83; H31 1.58 -1.67 5.40; C32 0.14 -3.18 2.65; H33 0.80 -3.88 2.12; H34 -0.90 -3.53 2.55; H35 0.42 -3.15 3.72; O36 0.27 -1.87 2.07; Al(s) 0.31 -1.72 0.19; Al(s) 0.18 3.45 -0.09"}}, "notes": ["Zr(CH3O)(MeCp)2(CH3)* is taken as it lands from the gas, with no full bond from its Zr to the slab. A form with one may be much lower, and may be the one in which it lands on another face.", "Whatever has over nine atoms other than H is in a wider cell than the rest. Each energy is taken against its own cell's clean slab.", "In RPBE the reactant lies above the free molecule at this structure, so that method's rates here mean little."], "run_times": ["a search for a fragment's poses with the learned potential PET-MAD (176 atoms): 2,183 s on 16 vCPUs (Intel Xeon).", "a search for a step's saddles with the learned potential PET-MAD (176 atoms): 1,805 s on 16 vCPUs (AMD EPYC).", "rev-vdW-DF2 search for a saddle and its ends in our DFT code, with the learned potential PET-MAD choosing the steps, 2 runs (176 atoms): 3,976 to 23,305 s each on 16 vCPUs (Intel Xeon).", "rev-vdW-DF2 relaxation of a slab in our DFT code (140 atoms): 65 s on 16 vCPUs (AMD EPYC).", "rev-vdW-DF2 single point on a slab in our DFT code, with a search for lower electronic states, 3 runs (140 to 176 atoms): 54 to 414 s each on 16 vCPUs (AMD EPYC).", "r²SCAN+rVV10 single point on a slab in our DFT code, with a search for lower electronic states, 2 runs (140 to 176 atoms): 318 to 444 s each on 16 vCPUs (Intel Xeon).", "optB88-vdW single point on a slab in our DFT code, with a search for lower electronic states, 2 runs (140 to 176 atoms): 87 to 213 s each on 16 vCPUs (Intel Xeon).", "RPBE single point on a slab in our DFT code, with a search for lower electronic states, 2 runs (140 to 176 atoms): 33 to 79 s each on 16 vCPUs (AMD EPYC, Intel Xeon).", "searches for saddles and their ends with a learned potential, and not DFT (176 atoms): 38 s on one shared H100.", "a run of our DFT code that needed more memory, 6 runs (176 atoms): 1,539 to 3,558 s each on 16 vCPUs (AMD EPYC, Intel Xeon).", "rev-vdW-DF2 force constants of an adsorbate by finite differences in our DFT code, 6 runs (176 atoms): 1,063 to 1,440 s each on 32 vCPUs (AMD EPYC)."]}